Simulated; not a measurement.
{"formula": "Ti8Co3Al4", "space_group": "P-4m2", "property": "magnetocrystalline anisotropy and orbital moments", "method": {"name": "r²SCAN with spin–orbit coupling, in the projected form, by second variation, summed by tetrahedra, without the spins' canting", "program": "dft", "known_error": "On 20 ferromagnetic metals in our tests, given their measured structures and orders, it had the measured easy direction for 16 and the anisotropy constant within a factor of two for 10, but another order can reverse its sign. r²SCAN has no unique form for spins that can tilt. On 60 random magnets with small cells, in the DFT code but with smearing, older PAW data and coarser k-meshes, the spin–orbit part in its multicollinear form, which we trust less, differed from the projected form's by a median of 21%, and had the other sign for 6."}, "notes": ["The anisotropy is for 0 K, and includes the dipolar energy. We haven't tested the orbital moments against measurements.", "An element's sites are numbered as they come in the structure.", "The remaining notes are on the crystal's structure and ground state.", "r²SCAN puts the magnetic metals Cr, Fe and Co too low in energy beside many of their compounds, so one that has been made can seem unstable, most of all where that element is among its competing phases.", "r²SCAN can give a metal moments that are too large, or that the real one lacks, and can choose the wrong order."], "caution": "The crystal's structure or ground state is in some doubt; see the notes after the results.", "structure": {"cell": {"a": 4.029, "c": 14.26}, "sites": [["Ti", "2e", 0, 0, 0.25], ["Ti", "2f", 0.5, 0.5, 0.2575], ["Ti", "2g", 0, 0.5, 0.1004], ["Ti", "2g", 0, 0.5, 0.5887], ["Co", "1a", 0, 0, 0], ["Co", "1b", 0.5, 0.5, 0], ["Co", "1c", 0.5, 0.5, 0.5], ["Al", "2g", 0, 0.5, 0.3951], ["Al", "2g", 0, 0.5, 0.8926]], "relaxed_in": "r²SCAN", "starting_structure": "a calculated one from the Alexandria database"}, "values": {"anisotropy_constant_MJ_per_m3": -0.071, "anisotropy_energy_meV_per_magnetic_atom": -0.051, "easy_plane_at_right_angles_to": "c", "direction_is_clear_of_the_k_point_error": true, "field_that_turns_it_out_of_the_plane_T": 0.67, "spin_magnetisation_T": 0.27, "orbital_moments_μB": {"spins along c": {"Ti1": -0.011, "Ti2": -0.012, "Ti3": -0.011, "Co1": 0.039, "Co2": 0.039, "Co3": 0.004}, "spins along a": {"Ti1": -0.008, "Ti2": -0.007, "Ti3": -0.007, "Co1": 0.041, "Co2": 0.04, "Co3": 0.003}}}, "ground_state": {"method": "r²SCAN", "program": "dft", "energy_above_hull_meV_per_atom": 88, "magnetic_order": "ferromagnetic", "kind_of_order_is_decided_in_this_method": false}, "notes_on_the_results": {"notes": ["Spin–orbit coupling is added to the collinear state by second variation. In r²SCAN the spin moments within atomic spheres are Ti1 0.58, Ti2 0.61, Ti3 −0.05, Co1 1.24, Co2 1.21, Co3 0.06 μB. The magnetic atoms are taken to be those of Co1 and Co2.", "The spins lie in the plane at right angles to c. Along c they cost 0.051 meV per magnetic atom more, so K = −0.071 MJ/m³, to within about 0.016 from the k-points and how they are summed.", "In meV per magnetic atom, the energy along a less that along c is made of −0.0312 from spin–orbit coupling in second variation with smearing, −0.0030 from removing the smearing and −0.0170 from the dipolar fields between the atoms (without a sample's shape). Half the change in each element's spin–orbit energy is Ti −0.0068, Co −0.0247, Al +0.0005. That splits what two elements cause together equally between them, and would add up to the first part if second order were exact.", "Orbital moments are means over a site's atoms, projected on orthogonalised (Löwdin) atomic orbitals, in second variation, and positive where parallel to the atom's spin.", "As a magnet it has no easy axis, and so no magnetic hardness.", "The dipolar part is summed over the spin density of the run without spin–orbit coupling. It leaves out each atom's field on itself, taking an atom to be all the points that lie nearest to it. With touching spheres as the atoms, it would be −0.0169 meV per magnetic atom, in place of −0.0170.", "In its projected form, r²SCAN sees the spin density only along the direction that is being tested, so a tilt of the spins away from that direction has no exchange field. Symmetry lets the spins cant when they lie along some of these directions. The projected form leaves out the energy of that canting, which can exceed the whole anisotropy, and reverse its sign.", "The finest k-mesh has 1,944 points. The directions' energies are summed on it by tetrahedra, which have no smearing but converge more slowly with the k-mesh. The density, the spin and orbital moments and the elements' shares have a Gaussian smearing of 0.1 eV. The PAW data and the cutoff, of 561 eV, are the defaults of the DFT code.", "The remaining notes are on the crystal's structure and ground state.", "The magnetic order is undecided, since the lowest states are too close to rank with confidence."]}, "run_times": {"this_property": ["r²SCAN single point (15 atoms, 243 k-points, spin-polarised): 84 s on 4 vCPUs (Intel Xeon).", "NumPy and SciPy, dipolar sum over the spin density: 12 s on 4 vCPUs (Intel Xeon).", "r²SCAN single point with force-theorem magnetic anisotropy, continued from the converged state (15 atoms, 243 k-points, 1,944-point k-mesh for the non-self-consistent bands, spin-polarised): 8.4 min on 4 vCPUs (Intel Xeon).", "Together these used 40 vCPU-minutes."]}}